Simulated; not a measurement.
{"formula": "Rb2GeS3", "space_group": "C2/m", "property": "orbital make-up of the electronic states", "method": {"name": "r²SCAN+rVV10, with Löwdin's projections of the states", "program": "our DFT code", "known_error": "In our tests on 61 crystals, our DFT code and VASP agreed within 0.05 eV on a centre and 1 point on a share nine times in ten, but another choice of orbitals often changes a share by 10 to 60% of itself, and typically moves a centre by 0.1 eV, or by 0.3 for an early metal's d and 0.7 for a metal's p."}, "notes": ["Our DFT code projects the states on free atoms' orbitals, made orthogonal by Löwdin's method, and our own script averages over energy, so counts and shares are approximate.", "A shell's centre is the mean energy of the middle 80% of its filled states, over all its element's atoms, and its marks are the means around their 10% and 90% points. Its count includes its share of the bonds, so a formally empty shell has one too.", "Energies are from the valence-band top, and states are counted down to −17 eV. A shell may have gaps between its marks, so its centre is a mean and needn't be a level. Weight in a distant band can pull a mark far out, and the centre too.", "The shares of the highest filled and the lowest empty state are means over any states that are degenerate with them. Those within 0.3 eV can differ, since a flatter band nearby can outweigh that state.", "The rest of the states lies in shells that aren't named, such as most elements' outer s, or in no orbital, as between the atoms. Most metals' empty p shells aren't projected on, so their neighbours' counts and shares take in part of that weight.", "These states are calculated without spin–orbit coupling, which would split Rb 4p.", "The remaining notes are on the crystal's structure and ground state.", "The gap in r²SCAN+rVV10 is typically 20 to 30% too narrow, by our tests."], "caution": "The crystal's structure or ground state is in some doubt; see the notes after the results.", "structure": {"cell": {"a": 13.324, "b": 6.865, "c": 9.578, "beta": 124.86}, "sites": [["Rb", "4i", 0.082, 0, 0.3626], ["Rb", "4i", 0.3058, 0, 0.1844], ["Ge", "4i", 0.3805, 0, 0.8144], ["S", "4g", 0, 0.2552, 0], ["S", "4i", 0.2035, 0, 0.774], ["S", "4i", 0.3874, 0, 0.5948]], "relaxed_in": "r²SCAN+rVV10", "starting_structure": "a calculated one from the Alexandria database"}, "values": {"filled_shells": {"Rb 4p": {"electrons_per_atom": 6.0, "centre_eV": -9.85, "lower_mark_eV": -10.0, "upper_mark_eV": -9.7}, "Ge 4s": {"electrons_per_atom": 1.2, "centre_eV": -9.51, "lower_mark_eV": -14.0, "upper_mark_eV": -6.0}, "Ge 4p": {"electrons_per_atom": 2.2, "centre_eV": null, "lower_mark_eV": null, "upper_mark_eV": -2.3}, "S 3p": {"electrons_per_atom": 4.9, "centre_eV": -1.4, "lower_mark_eV": -4.5, "upper_mark_eV": -0.2}}, "shares_within_0.3_eV_of_the_valence_band_top_percent": {"S 3p": 97, "the rest": 2}, "shares_within_0.3_eV_of_the_conduction_band_bottom_percent": {"S 3p": 42, "Ge 4s": 29, "Ge 4p": 10, "the rest": 19}, "shares_of_the_highest_filled_state_percent": {"S 3p": 99, "the rest": 1}, "shares_of_the_lowest_empty_state_percent": {"S 3p": 36, "Ge 4s": 28, "Ge 4p": 12, "the rest": 24}}, "ground_state": {"method": "r²SCAN+rVV10", "program": "our DFT code", "energy_above_hull_meV_per_atom": 0, "magnetic_order": "none"}, "notes_on_the_results": {"notes": ["Part of Ge 4p lies far down, among the s bands, which pull its lower mark down to −12.0 eV, and can pull its centre too, which comes out at −5.75 eV, so neither is given as a value.", "The highest energy at which Rb 4p holds most of the states is −9.61 eV, and the next band begins 2.60 eV above that.", "The remaining notes are on the crystal's structure and ground state.", "The crystal's relaxation began in space group P-1 with 12 atoms in the primitive cell, and ended within 0.03 Å of the higher symmetry of space group C2/m.", "Learned potentials relaxed some other structures of this formula and put them higher, and DFT didn't calculate them, so one may still be lower."]}, "run_times": {"this_property": ["Our DFT code, r²SCAN+rVV10 single point with density of states (12 atoms, 80 k-points, 630-point k-mesh for the density of states): 67 s on 16 vCPUs (Intel Xeon)."]}}